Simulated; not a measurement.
{"formula": "Ge2SeS3", "space_group": "Cm", "property": "a calculation that gave no result", "of": {"calculation": "a switching path"}, "method": {"name": "a switching path, for the crystal as relaxed in r²SCAN+rVV10", "program": "The DFT code for the ground state"}, "notes": ["The remaining notes are on the crystal's structure and ground state.", "The gap in r²SCAN+rVV10 is typically 20 to 30% too narrow, by our tests."], "structure": {"cell": {"a": 10.684, "b": 5.924, "c": 6.087, "beta": 123.72}, "sites": [["Ge", "4b", 0, 0.2481, 0], ["Se", "2a", 0.367, 0, 0.6424], ["S", "2a", 0.1325, 0, 0.9321], ["S", "2a", 0.6237, 0, 0.3258], ["S", "2a", 0.8732, 0, 0.0813]], "relaxed_in": "r²SCAN+rVV10", "starting_structure": "a calculated one from the Open Quantum Materials Database"}, "ground_state": {"method": "r²SCAN+rVV10", "program": "dft", "energy_above_hull_meV_per_atom": 42, "magnetic_order": "none"}, "notes_on_the_results": {"notes": ["The polarisation would be the change from a reference, a non-polar structure halfway to the reversed crystal, and each near one that DFT was given couldn't be relaxed, or changed too far as it relaxed. The search went on to far references, which take a large shear, or a shift of over 1.2 Å for some atom or 0.56 Å as a root mean square. A far one, in space group C2/m, lies 568 meV per atom above the crystal. It gives no polarisation, since it has no gap, or one under 0.15 eV, in r²SCAN+rVV10 (whose gaps are usually too narrow)."]}, "run_times": {"this_calculation": ["r²SCAN+rVV10 relaxation, 2 runs (6 atoms, 60 k-points): 16 s (8 steps) and 26 s (17 steps) on 4 vCPUs (AMD EPYC).", "r²SCAN+rVV10 relaxation, 4 runs (6 atoms): from 11 s (320 k-points, 6 steps) to 24 s (792 k-points, 9 steps) on 16 vCPUs (AMD EPYC), summing to 69 s.", "r²SCAN+rVV10 single point (6 atoms, 768 k-points): 10 s on 16 vCPUs (AMD EPYC).", "Together these used 24 vCPU-minutes."]}}